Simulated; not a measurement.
{"formula": "Ba8Ni2Rh", "space_group": "C2/m", "property": "Bader charges", "method": {"name": "r²SCAN+rVV10, with Bader's analysis of the density", "program": "our DFT code", "known_error": "In our tests on over 100 crystals, our DFT code's and VASP's mean charges of an element differed by 0.01 e in the median, and by about 0.3 e at most, in perchlorates, where our DFT code's match a calculation with all the electrons."}, "notes": ["Sites are numbered by element in the order of the structure's list, and are given only where an element's atoms differ by 0.05 e or more.", "A Bader charge is not an oxidation state: in a salt it's usually smaller, and in an alloy it also counts how the atoms share the space.", "Our own script averages the atoms' charges, and gives any maximum of the density on a bond between two like atoms of a non-metal or metalloid to those atoms.", "The remaining notes are on the crystal's structure and ground state.", "r²SCAN+rVV10 can give a metal moments that are too large, or that the real one lacks, and can choose the wrong order."], "caution": "Some of these results are doubtful; see the notes after them.", "structure": {"cell": {"a": 14.362, "b": 8.489, "c": 8.377, "beta": 92.15}, "sites": [["Ba", "4i", 0.2011, 0, 0.8925], ["Ba", "4i", 0.2703, 0, 0.4138], ["Ba", "8j", 0.0255, 0.243, 0.2547], ["Ni", "4i", 0.077, 0, 0.5375], ["Rh", "2a", 0, 0, 0]], "relaxed_in": "r²SCAN+rVV10", "starting_structure": "a calculated one from the Alexandria database"}, "values": {"mean_charges_e": null}, "ground_state": {"method": "r²SCAN+rVV10", "program": "our DFT code", "energy_above_hull_meV_per_atom": 96, "magnetic_order": "antiferromagnetic", "kind_of_order_is_decided_in_this_method": false}, "notes_on_the_results": {"notes": ["A run for this analysis departs from the ground state's: a moment differs by 0.55 μB. So one of the two isn't converged, or they are in different states. For that reason its figures, which follow, don't count as the crystal's values.", "Bader charges, in e, as each element's mean: Ba +0.58, Ni −1.39 and Rh −1.84.", "Where an element's atoms differ, their charges by site are: Ba1 +0.55, Ba2 +0.45 and Ba3 +0.65.", "The atoms' regions have mean volumes, in Å³, of: Ba 49.9, Ni 35.3 and Rh 40.7.", "The remaining notes are on the crystal's structure and ground state.", "The magnetic order is undecided, since the lowest states are too close to rank with confidence."]}, "run_times": {"this_property": ["Our DFT code, r²SCAN+rVV10 single point with Bader charges (22 atoms, 96 k-points, spin-polarised): 37 min on 16 vCPUs (Intel Xeon)."]}}